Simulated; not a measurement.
{"formula": "Cs3PbCd2Cl9", "space_group": "P-3m1", "property": "spin–orbit splittings at the band edges", "method": {"name": "r²SCAN with spin–orbit coupling", "program": "dft", "known_error": "In our tests on 11 semiconductors with no atom heavier than tellurium, r²SCAN's split-off energies were typically 5% under the measured ones (in Carrier and Wei, arXiv:cond-mat/0403409), while its gaps are usually too narrow, and its spin splittings have had only one test against measurement (Sakano et al., arXiv:1205.3005)."}, "notes": ["The bands, and so the gap, were made self-consistent with spin–orbit coupling, with no atom moved.", "The crystal has an inversion, which with time reversal keeps every level twofold, so no band's spins are split.", "The remaining notes are on the crystal's structure and ground state.", "Without spin–orbit coupling, the gap in r²SCAN+rVV10 of a halide of Tl or Pb is typically about 10% too narrow.", "With spin–orbit coupling a gap in r²SCAN+rVV10 is usually too narrow, so it needn't be nearer the real one than the gap without."], "structure": {"cell": {"a": 7.551, "c": 9.286}, "sites": [["Cs", "1a", 0, 0, 0], ["Cs", "2d", "1/3", "2/3", 0.33], ["Pb", "1b", 0, 0, 0.5], ["Cd", "2d", "1/3", "2/3", 0.844], ["Cl", "3e", 0.5, 0, 0], ["Cl", "6i", 0.1734, 0.8266, 0.6782]], "relaxed_in": "r²SCAN+rVV10", "starting_structure": "a calculated one from the Alexandria database"}, "values": {"r²SCAN_gap_without_the_coupling_eV": 2.61, "r²SCAN_gap_with_the_coupling_eV": 2.46, "valence_top_at": "H", "conduction_bottom_at": "A", "valence_spin_splitting_meV": 0, "valence_spin_splitting_coefficient_α_eV_Å": 0, "conduction_spin_splitting_meV": 0, "conduction_spin_splitting_coefficient_α_eV_Å": 0}, "ground_state": {"method": "r²SCAN+rVV10", "program": "dft", "energy_above_hull_meV_per_atom": 8, "magnetic_order": "none"}, "notes_on_the_results": {"notes": ["Without the coupling, neither edge is a threefold level that lies clear of the other bands, so no split-off energy is given."]}, "run_times": {"this_property": ["r²SCAN single point, 2 runs (15 atoms): 10 s (18 k-points) and 19 s (100 k-points) on 4 vCPUs (Intel Xeon).", "r²SCAN single point with band energies, 3 runs (15 atoms, 18 k-points): from 14 s (bands at 6 k-points) to 30 s (bands at 25 k-points) on 4 vCPUs (Intel Xeon), summing to 65 s.", "r²SCAN+SOC single point with band energies (15 atoms, 18 k-points, with a search for the band edges over many further k-points): 22 s on 16 vCPUs (Intel Xeon).", "Together these used 12 vCPU-minutes."]}}